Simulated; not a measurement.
{"formula": "SrPd6Cu6", "space_group": "Immm", "property": "relaxed structure and formation energy", "method": {"name": "r²SCAN", "program": "dft", "known_error": "On alloys and other crystals with few anions or none in our tests, it missed measured formation enthalpies by 0.05 eV per atom and volumes by 1.5% on average. Its competing phases and elements may have used any of our builds. Put on one zero, their energies agreed within 0.13 meV per atom in nine of ten, but about one magnetic run in fifty ended in another state."}, "notes": ["A learned potential took the relaxation's first steps, and DFT finished it. No distortion of lower symmetry was looked for, except any that an order of spins or orbitals brings, so the crystal may be unstable against one.", "The hull is built from a list of measured and predicted phases of these elements, in the same method. Most of those were relaxed by a learned potential and then loosely by DFT, which in a few left the potential's cell as it was.", "In our tests the cohesive energies of 22 transition metals missed by 0.4 eV per atom on average, and a compound carries its elements' errors in proportion.", "The states at the Fermi level are averaged over about 0.1 eV.", "A label such as Pd1 counts that element's sites, in the structure's order.", "The formation energy is relative to fcc Sr (ferromagnetic in r²SCAN, unlike the real metal; the moments lower that metal by about 8 meV per Sr atom), fcc Pd (ferromagnetic in r²SCAN, unlike the real metal; the moments lower that metal by about 10 meV per Pd atom) and fcc Cu.", "Our list of phases has no other structure of this formula, so none was compared."], "structure": {"cell": {"a": 4.953, "b": 8.673, "c": 8.835}, "sites": [["Sr", "2a", 0, 0, 0], ["Pd", "4g", 0, 0.3479, 0], ["Pd", "4h", 0, 0.297, 0.5], ["Pd", "4i", 0, 0, 0.3494], ["Cu", "4j", 0.5, 0, 0.2363], ["Cu", "8k", 0.25, 0.25, 0.25]], "relaxed_in": "r²SCAN", "before_relaxation": {"source": "a calculated one from the Alexandria database", "space_group": "Immm", "cell": {"a": 5.02, "b": 8.779, "c": 8.944}, "sites": [["Sr", "2a", 0, 0, 0], ["Pd", "4g", 0, 0.3482, 0], ["Pd", "4h", 0, 0.2962, 0.5], ["Pd", "4i", 0, 0, 0.3498], ["Cu", "4j", 0.5, 0, 0.2354], ["Cu", "8k", 0.25, 0.25, 0.25]]}}, "values": {"formation_energy_eV_per_atom": -0.233, "energy_above_hull_meV_per_atom": 13, "cohesive_energy_eV_per_atom": 4.06, "band_gap_eV": 0.0, "states_at_fermi_level_per_eV_per_atom": 0.3, "unenhanced_sommerfeld_coefficient_mJ_per_K2_per_mol_of_atoms": 0.71, "density_g_per_cm3": 9.69, "volume_Å3_per_atom": 14.6, "magnetic_order": "none", "dimensions_of_bonding": 3, "is_polar": false, "nearest_neighbours_Å": {"Cu–Cu": 2.48, "Pd–Cu": 2.56, "Pd–Pd": 2.64, "Sr–Pd": 3.02}, "neighbours": {"Sr": "8 Pd (2 at 3.02, 4 at 3.04 and 2 at 3.09 Å) and 12 Cu (4 at 3.24 and 8 at 3.33 Å)", "Pd1": "7 Pd (1 at 2.64, 2 at 2.78 and 4 at 3.11 Å), 6 Cu (4 at 2.67 and 2 at 2.68 Å) and 1 Sr at 3.02 Å", "Pd2": "6 Cu (4 at 2.56 and 2 at 2.73 Å), 4 Pd (2 at 2.78 and 2 at 2.90 Å) and 2 Sr at 3.04 Å [distorted icosahedron]", "Pd3": "6 Cu (4 at 2.65 and 2 at 2.67 Å), 7 Pd (1 at 2.66, 2 at 2.90 and 4 at 3.11 Å) and 1 Sr at 3.09 Å", "Cu1": "4 Cu at 2.50 Å, 6 Pd (2 at 2.67, 2 at 2.68 and 2 at 2.73 Å) and 2 Sr at 3.24 Å [distorted icosahedron]", "Cu2": "4 Cu (2 at 2.48 and 2 at 2.50 Å), 6 Pd (2 at 2.56, 2 at 2.65 and 2 at 2.67 Å) and 2 Sr at 3.33 Å [icosahedron]"}, "lowest_mixture_of_other_formulas": [{"formula": "Pd3Cu4", "space_group": "R-3", "share_of_atoms": 0.61, "formation_energy_eV_per_atom": -0.121, "structure_is_from": "Alexandria"}, {"formula": "Sr3Pd7Cu2", "space_group": "R-3m", "share_of_atoms": 0.308, "formation_energy_eV_per_atom": -0.534, "structure_is_from": "Alexandria"}, {"formula": "PdCu3", "space_group": "P4/mmm", "share_of_atoms": 0.082, "formation_energy_eV_per_atom": -0.102, "structure_is_from": "the Materials Project"}], "energy_above_that_mixture_meV_per_atom": 13}, "notes_on_the_results": {"notes": ["The relaxed crystal is itself among the listed phases, one from Alexandria.", "No lower state came from starting with parallel spins."]}, "run_times": {"relaxation_and_ground_state": ["The learned potential PET-MAD, first guess at the structure, which DFT may not use (13 atoms): 14 s on 4 vCPUs (AMD EPYC).", "r²SCAN single point, 5 runs (13 atoms): from 10 s (160 k-points, light settings) to 28 s (500 k-points) on 4 vCPUs, summing to 82 s.", "r²SCAN relaxation (13 atoms, 256 k-points, 4 steps): 88 s on 4 vCPUs (Intel Xeon Platinum 8259CL).", "r²SCAN relaxation (13 atoms, 500 k-points, 4 steps): 11 s on 16 vCPUs (AMD EPYC).", "r²SCAN single point with band energies (13 atoms, 256 k-points, bands at 228 k-points): 36 s on 4 vCPUs (Intel Xeon 6975P-C).", "Together these used 18 vCPU-minutes."]}}